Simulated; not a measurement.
{"formula": "InPSeS3", "space_group": "P1", "property": "Seebeck coefficient against doping and temperature", "of": {"carriers": "electrons"}, "method": {"name": "Boltzmann equation at a constant relaxation time, on HSE06's bands with spin–orbit coupling, as our own script fitted them to its levels and r²SCAN's", "program": "The DFT code and BoltzTraP2 26.3.1", "known_error": "In our only tests with gaps over 1 eV in r²SCAN, on three oxides and TiCoSb, whose gaps reach 2.2 eV, it fell short of all 14 measured coefficients, typically by a third."}, "notes": ["BoltzTraP2 interpolated the bands from 504 k-points that symmetry leaves distinct, and misses further points near the edges by about 1 meV.", "Each mass is that of one parabolic band with as many electrons and the same conductivity or Seebeck coefficient.", "The values without an axis are for grains of all orientations side by side. In so low a symmetry the axes are the conductivity's principal ones, which are found anew at each doping and temperature.", "While one sign of carrier conducts, the coefficient depends on how the relaxation time changes with energy, and not on its length. The second set of values has scattering in proportion to the density of states, which in doped crystals missed measurements by more, nearly always falling short, and sometimes had the wrong sign.", "Doping only moves the Fermi level in the static crystal's bands, which is crude at 10²¹ per cm³. Phonon drag and polarons are left out, and whether the crystal can be so doped or so heated isn't calculated.", "The remaining notes are on the crystal's structure and ground state.", "The gap in r²SCAN+rVV10 is typically 20 to 30% too narrow, by our tests."], "values": {"net_doping_per_cm3": [1e+18, 1e+19, 1e+20, 1e+21], "seebeck_coefficient_microvolt_per_K": {"300 K": [-524, -329, -155, -62], "600 K": [-640, -443, -254, -107], "900 K": [-707, -509, -314, -141]}, "seebeck_coefficient_with_scattering_by_density_of_states_microvolt_per_K": {"300 K": [-429, -242, -98, -10], "600 K": [-549, -353, -169, -30], "900 K": [-615, -417, -225, -60]}, "seebeck_coefficient_by_axis_microvolt_per_K": {"best conducting": {"300 K": [-529, -334, -158, -62], "600 K": [-642, -445, -256, -105], "900 K": [-706, -508, -313, -138]}, "second": {"300 K": [-524, -330, -158, -70], "600 K": [-649, -452, -264, -119], "900 K": [-719, -521, -327, -152]}, "third": {"300 K": [-516, -321, -148, -50], "600 K": [-625, -428, -238, -92], "900 K": [-690, -492, -298, -129]}}, "conductivity_over_relaxation_time_1e18_per_ohm_m_s": {"300 K": [0.035, 0.34, 3.2, 27], "600 K": [0.03, 0.3, 2.9, 24], "900 K": [0.025, 0.25, 2.4, 20]}, "conductivity_over_relaxation_time_by_axis_1e18_per_ohm_m_s": {"best conducting": {"300 K": [0.043, 0.43, 4.1, 36], "600 K": [0.039, 0.39, 3.8, 32], "900 K": [0.032, 0.32, 3.1, 26]}, "second": {"300 K": [0.032, 0.32, 3.0, 28], "600 K": [0.029, 0.29, 2.8, 25], "900 K": [0.025, 0.25, 2.5, 22]}, "third": {"300 K": [0.028, 0.28, 2.5, 17], "600 K": [0.023, 0.23, 2.1, 15], "900 K": [0.017, 0.17, 1.7, 13]}}, "fermi_level_above_the_conduction_band_bottom_eV": {"300 K": [-0.08, -0.02, 0.06, 0.22], "600 K": [-0.24, -0.12, 0.01, 0.19], "900 K": [-0.43, -0.25, -0.07, 0.16]}, "conductivity_mass_in_electron_masses": {"300 K": [0.81, 0.82, 0.87, 1.0], "600 K": [0.94, 0.94, 0.97, 1.2], "900 K": [1.1, 1.1, 1.2, 1.4]}, "seebeck_mass_in_electron_masses": {"300 K": [1.3, 1.3, 1.4, 2.1], "600 K": [1.6, 1.6, 1.6, 2.0], "900 K": [1.7, 1.7, 1.8, 1.9]}, "highest_power_factor_over_relaxation_time_1e10_W_per_m_K2_s": {"300 K": 10, "600 K": 29, "900 K": 41}, "doping_at_that_power_factor_per_cm3": {"300 K": 9e+20, "600 K": 7e+20, "900 K": 7e+20}, "seebeck_coefficient_at_that_power_factor_microvolt_per_K": {"300 K": -66, "600 K": -128, "900 K": -162}, "with_a_coefficient_of_at_least_100_microvolt_per_K": {"highest_power_factor_over_relaxation_time_1e10_W_per_m_K2_s": {"300 K": 8.8}, "doping_at_that_power_factor_per_cm3": {"300 K": 3e+20}, "seebeck_coefficient_at_that_power_factor_microvolt_per_K": {"300 K": -101}}, "gap_of_these_bands_eV": 3.09}, "structure": {"cell": {"a": 5.692, "b": 5.763, "c": 6.046, "alpha": 117.24, "beta": 117.59, "gamma": 90.48}, "sites": [["In", "1a", 0, 0, 0], ["P", "1a", 0.2583, 0.7604, 0.5043], ["Se", "1a", 0.8713, 0.4353, 0.2512], ["S", "1a", 0.1811, 0.1072, 0.7406], ["S", "1a", 0.3733, 0.835, 0.2628], ["S", "1a", 0.5641, 0.6363, 0.7363]], "relaxed_in": "r²SCAN+rVV10", "starting_structure": "a calculated one from the Open Quantum Materials Database"}, "ground_state": {"method": "r²SCAN+rVV10", "program": "dft", "energy_above_hull_meV_per_atom": 26, "magnetic_order": "none"}, "notes_on_the_results": {"notes": ["The bands are r²SCAN's, corrected by a fit to HSE06's own levels at 67 k-points. Near the edges the fit misses a point that is left out of it by about 3 meV, on average.", "The bands have a gap of 3.09 eV, against a gap of 2.45 eV in r²SCAN with spin–orbit coupling.", "Within 0.3 eV of their bottom, the conduction bands have minima at Γ (one valley), at the zone-boundary point k = (0, 0, 0.5) (one valley, 0.01 eV higher), at the zone-boundary point k = (0.5, 0.5, −0.5) (one valley, 0.12 eV higher) and at the zone-boundary point k = (0.5, −0.5, 0) (one valley, 0.17 eV higher). Here k is in the reciprocal axes of the conventional cell. Valleys with a barrier of under 15 meV between them count as one.", "The highest power factor is sought among the dopings of 10¹⁷ to 10²¹ per cm³ that give the coefficient the carriers' own sign, and leave the Fermi level within 0.5 eV of the gap. At 300 K its coefficient is under 100 μV/K in size, so the carriers' own conduction of heat would leave a poor thermoelectric."]}, "run_times": {"this_property": ["r²SCAN single point, 2 runs (6 atoms): 10 s (4×4×4 k-mesh) and 26 s (294 k-points) on 4 vCPUs (AMD EPYC).", "r²SCAN single point with band energies (6 atoms, 4×4×4 k-mesh, bands at 246 k-points): 13 s on 16 vCPUs (AMD EPYC).", "r²SCAN single point with band energies, 2 runs (6 atoms, 4×4×4 k-mesh): 11 s (bands at 15 k-points) and 16 s (bands at 44 k-points) on 4 vCPUs (AMD EPYC).", "r²SCAN+SOC single point with band energies, 7 runs (6 atoms, 4×4×4 k-mesh): from 6 s (bands at 23 k-points) to 54 s (bands at 151 k-points) on 16 vCPUs, summing to 3.1 min.", "Gaussian-process model of a hybrid's correction to the bands, 3 runs: 2 to 4 s each on 4 vCPUs (Intel Xeon), summing to 9 s.", "HSE06+SOC single point with band energies, 2 runs (6 atoms, 36 k-points, light settings): 41 s (bands at 28 k-points) and 2.5 min (bands at 20 k-points) on 16 vCPUs.", "BoltzTraP2, band interpolation and Boltzmann transport (6 atoms, 10 bands, 504 irreducible k-points): 12 s on 4 vCPUs (Intel Xeon).", "BoltzTraP2, band interpolation and search for valleys (6 atoms, 10 bands, 504 irreducible k-points): 7 s on 4 vCPUs (Intel Xeon).", "Together these used 1.8 vCPU-hours."]}}